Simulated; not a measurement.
{"material": "amorphous SiO₂/largely crystalline HfO₂ with an oxide layer of 75% Ga and 25% Y", "family": "dipole layers between amorphous silica and largely crystalline hafnia", "design": {"dopant": "Ga", "codopant": "Y", "share": 25}, "added_cations_1e14_per_cm2": {"Ga": 5.44, "Y": 1.81}, "method": "Learned potentials made this structure. NEP89 quenched the two films, and PET-MAD relaxed them, and then, with every mass set to 25 u, melted the middle of the stack at 5000 K, held it at 3200 K for 4.5 ps, cooled it to 1400 K in 9 ps and then to 100 K, and relaxed it. r²SCAN at 500 eV (PAW, Γ point, dipole correction) then relaxed it for up to 12 steps, towards 0.12 eV/Å. Atoms tagged 0 stayed where the potentials put them, and those tagged 2 moved as one body. The undoped stacks' and crystalline oxides' values were calculated beforehand in the DFT code, with the same PAW files. A threshold shift is the vacuum step of a blank, which is the same stack with a layer of HfO₂, less this stack's.", "check_against_measurements": "This method missed its check: for six elements, differences between mean shifts were 0.32 V off, where 0.25 was allowed and predicting no change gives 0.44. That supports a large change's direction, and not its size. The other quantities are unchecked. No measured shift was compared for Ga. Measured with Y alone, in other stacks: −0.14 V for 0.1 nm of its oxide, and −0.22 V for 0.7 nm (Zheng et al., IEEE Transactions on Electron Devices, 2022).", "limits": "There is no silicon channel, gate metal or fixed charge, and the layer was put at the interface by hand. The potentials have no explicit long-range electrostatics. PET-MAD's energies favour large dipoles more than r²SCAN's do, so it probably exaggerates differences between layers. The slab's free faces can set its gap. The melt's height is fixed by an assumed volume for each oxide, which the added thickness mostly repeats.", "note": "This is one small glass. Its step scatters from glass to glass by 0.6 to 1.2 V, depending on the layer, so only the mean of many is a prediction. A state's shares are as the DFT code divides it among the atoms, and another division would give other shares.", "zero_of_the_shifts": "The blank only adds HfO₂ to HfO₂, which should shift nothing, yet its vacuum step lies 0.26 ± 0.05 V from that of the stack with no layer, for an unknown cause. So the zero of these shifts is unsure by about that much, and those from the blank were mostly more negative than the measured ones. This layer's mean shift is negative from the blank and positive from the stack with no layer, so the calculation doesn't show which way it moves a threshold.", "threshold_shift_of_all_cells_V": {"mean": -0.03, "standard_error": 0.063, "cells": 128, "mean_from_the_stack_with_no_layer": 0.234}, "r2SCAN": {"vacuum_step_hafnia_less_silica_eV": -1.726, "slab_gap_eV": 4.057, "highest_filled_state_shares": {"O": 0.95, "Si": 0.02, "Hf": 0.01, "Ga": 0.02, "Y": 0.0}, "lowest_empty_state_shares": {"O": 0.47, "Si": 0.01, "Hf": 0.36, "Ga": 0.16, "Y": 0.0}, "threshold_shift_V": 0.298, "largest_force_left_eV_per_angstrom": 0.104, "dopants": {"Ga": {"effective_coordination_number": 4.05, "oxygen_bond_angstrom": 1.859, "share_of_its_oxygens_on_Si": 0.37, "share_of_its_oxygens_on_Hf": 0.58}, "Y": {"effective_coordination_number": 5.47, "oxygen_bond_angstrom": 2.257, "share_of_its_oxygens_on_Si": 0.3, "share_of_its_oxygens_on_Hf": 0.7}}, "Si_O_Si_bridges": 43, "oxygens_on_one_Si": 10, "O_O_bonds": 0}, "structure_from_the_learned_potentials": {"cell_angstrom": [10.5, 10.5, 29.0], "elements": "O Si Si Si O O O Si O O O Si Si O Si O Si Si Si O Si O O Si O O O Si Si O O O O O Si O O Si O O Si O O O O Si O O Si O O O O Si O Si O O O Si Si O O Si O O O O O O O O O O O O O O O Hf O O O Hf O O O Hf O O Hf O Hf O O O O Hf O O O Hf O O Hf O O Hf Hf Hf O O O Hf O Hf O O O O O Hf Hf Hf Hf O O O Hf Hf O O Hf O O O Hf Hf Hf O Hf O O O O Ga O Ga O O O O O Ga Ga O O O Y O Ga Y Ga O", "tags": "00111100000110111001000110100110001110100111110011010100111110001101111012212111111212121221211121122221122121122121221212122111122212221121222111111111111111111111", "positions_angstrom": [[3.377, 3.662, 6.014], [4.443, 4.417, 6.997], [7.319, 6.779, 9.033], [1.466, 0.586, 13.448], [8.172, 6.446, 13.663], [9.996, 5.411, 12.132], [4.053, 10.207, 8.462], [3.452, 9.07, 7.459], [10.32, 10.194, 5.827], [0.429, 7.787, 7.11], [9.6, 4.135, 7.325], [3.699, 9.102, 12.556], [4.223, 10.492, 10.037], [0.727, 4.237, 5.37], [3.901, 6.085, 12.189], [2.656, 9.935, 13.485], [0.231, 7.53, 15.609], [1.226, 7.245, 8.459], [0.24, 4.218, 8.444], [3.172, 4.927, 13.015], [5.361, 7.169, 6.942], [0.87, 9.965, 8.282], [9.397, 2.346, 5.336], [9.585, 8.505, 10.212], [0.838, 1.491, 9.944], [4.699, 8.564, 6.555], [7.637, 0.193, 12.525], [9.644, 3.925, 5.738], [10.428, 0.563, 8.957], [3.448, 7.515, 12.789], [9.477, 10.135, 9.921], [4.219, 6.012, 6.875], [7.773, 5.666, 7.969], [6.551, 6.678, 5.95], [2.125, 2.013, 10.798], [3.503, 1.405, 10.223], [9.895, 4.035, 9.843], [0.819, 9.331, 6.782], [5.311, 3.906, 10.752], [2.749, 7.837, 8.297], [1.814, 3.294, 6.216], [8.427, 7.907, 9.244], [1.223, 1.265, 14.93], [0.042, 0.014, 12.971], [5.535, 5.827, 12.484], [9.534, 6.83, 12.85], [6.019, 4.172, 6.605], [0.948, 5.666, 8.555], [6.086, 0.144, 12.169], [5.766, 0.031, 10.552], [9.992, 1.498, 7.704], [0.379, 9.089, 16.11], [1.41, 1.772, 5.806], [3.849, 4.291, 10.081], [2.364, 9.515, 6.331], [7.235, 5.285, 6.46], [5.298, 9.339, 12.878], [2.454, 3.592, 10.548], [0.52, 7.869, 9.793], [9.396, 4.067, 11.4], [6.384, 4.951, 11.378], [4.112, 3.984, 8.522], [5.928, 7.349, 8.47], [10.37, 1.303, 6.122], [7.035, 6.056, 10.421], [9.759, 2.678, 12.063], [1.483, 3.366, 7.814], [5.355, 7.775, 16.373], [3.439, 9.415, 10.981], [7.737, 4.152, 11.869], [3.664, 5.858, 10.583], [8.346, 4.826, 5.343], [10.496, 6.011, 18.256], [3.47, 5.31, 21.846], [10.469, 0.059, 21.843], [1.586, 1.141, 20.052], [6.969, 7.838, 21.656], [8.709, 6.615, 20.048], [9.222, 4.058, 16.257], [3.365, 7.882, 19.526], [7.154, 6.852, 17.927], [1.367, 3.779, 19.252], [1.361, 3.66, 16.534], [10.47, 3.836, 23.232], [9.334, 6.949, 16.237], [8.718, 2.542, 23.603], [8.675, 1.296, 19.982], [1.719, 1.173, 22.126], [6.561, 4.399, 18.521], [5.219, 7.795, 23.611], [3.47, 3.835, 23.229], [4.034, 9.732, 18.931], [5.221, 1.172, 22.126], [3.472, 6.591, 17.941], [3.792, 4.01, 17.69], [8.906, 2.108, 14.542], [3.468, 2.584, 21.642], [7.069, 2.662, 19.421], [5.257, 1.65, 19.95], [1.723, 4.983, 23.663], [3.469, 0.057, 21.84], [8.719, 6.428, 22.143], [1.719, 2.542, 23.596], [8.951, 3.739, 19.084], [1.845, 5.12, 17.934], [8.72, 10.239, 23.66], [10.47, 5.312, 21.85], [7.153, 7.934, 19.576], [10.468, 9.092, 23.238], [8.337, 0.038, 17.923], [4.23, 5.687, 15.601], [5.22, 2.541, 23.598], [10.462, 2.588, 21.645], [10.341, 2.361, 15.925], [5.22, 4.982, 23.661], [10.492, 7.619, 19.499], [10.46, 7.839, 21.657], [8.717, 7.796, 23.618], [1.808, 6.627, 20.028], [6.968, 2.586, 21.643], [7.471, 9.584, 16.378], [8.719, 1.175, 22.128], [8.581, 5.283, 17.726], [5.222, 6.424, 22.139], [6.971, 3.834, 23.231], [10.087, 1.319, 17.638], [1.577, 6.692, 16.093], [6.956, 5.378, 16.058], [5.366, 9.709, 17.023], [3.47, 9.091, 23.235], [6.972, 5.311, 21.848], [1.721, 10.238, 23.657], [10.454, 2.434, 19.51], [5.218, 10.237, 23.658], [1.717, 7.796, 23.61], [8.721, 4.984, 23.664], [5.39, 5.6, 17.393], [3.442, 1.071, 19.379], [6.97, 9.09, 23.237], [3.565, 2.723, 14.911], [1.72, 6.425, 22.14], [6.97, 0.057, 21.843], [3.467, 7.835, 21.654], [6.579, 9.658, 18.756], [3.314, 9.124, 16.357], [4.226, 4.368, 14.345], [1.988, 1.699, 12.369], [9.129, 1.153, 12.913], [5.244, 0.68, 15.823], [7.158, 1.611, 17.8], [1.535, 8.833, 18.711], [5.239, 7.05, 19.896], [2.676, 1.096, 17.501], [5.148, 1.804, 14.45], [1.772, 9.798, 17.079], [5.237, 1.388, 12.722], [9.058, 8.986, 19.073], [0.091, 7.375, 13.974], [7.904, 4.216, 14.415], [9.315, 7.998, 11.731], [2.981, 2.711, 16.6], [7.388, 7.55, 15.46], [3.382, 7.305, 16.045], [5.896, 3.525, 14.3]]}, "structure_after_r2SCAN": {"cell_angstrom": [10.5, 10.5, 29.0], "elements": "O Si Si Si O O O Si O O O Si Si O Si O Si Si Si O Si O O Si O O O Si Si O O O O O Si O O Si O O Si O O O O Si O O Si O O O O Si O Si O O O Si Si O O Si O O O O O O O O O O O O O O O Hf O O O Hf O O O Hf O O Hf O Hf O O O O Hf O O O Hf O O Hf O O Hf Hf Hf O O O Hf O Hf O O O O O Hf Hf Hf Hf O O O Hf Hf O O Hf O O O Hf Hf Hf O Hf O O O O Ga O Ga O O O O O Ga Ga O O O Y O Ga Y Ga O", "tags": "00111100000110111001000110100110001110100111110011010100111110001101111012212111111212121221211121122221122121122121221212122111122212221121222111111111111111111111", "positions_angstrom": [[3.377, 3.662, 6.014], [4.443, 4.417, 6.997], [7.319, 6.78, 9.032], [1.55, 0.515, 13.389], [8.257, 6.336, 13.628], [10.064, 5.375, 12.058], [4.053, 10.207, 8.462], [3.452, 9.07, 7.459], [10.32, 10.194, 5.827], [0.429, 7.787, 7.11], [9.6, 4.135, 7.325], [3.783, 9.036, 12.524], [4.266, 10.455, 10.029], [0.727, 4.237, 5.37], [3.946, 6.026, 12.202], [2.758, 9.894, 13.443], [0.341, 7.416, 15.544], [1.226, 7.245, 8.459], [0.24, 4.218, 8.444], [3.206, 4.865, 13.006], [5.361, 7.169, 6.942], [0.87, 9.965, 8.282], [9.397, 2.346, 5.336], [9.588, 8.501, 10.215], [0.864, 1.474, 9.941], [4.699, 8.564, 6.555], [7.741, 0.09, 12.42], [9.644, 3.925, 5.738], [10.428, 0.563, 8.957], [3.522, 7.46, 12.81], [9.483, 10.134, 9.927], [4.219, 6.012, 6.875], [7.773, 5.666, 7.969], [6.551, 6.678, 5.95], [2.162, 1.984, 10.78], [3.55, 1.365, 10.248], [9.917, 3.954, 9.832], [0.819, 9.331, 6.782], [5.345, 3.871, 10.736], [2.749, 7.837, 8.297], [1.814, 3.294, 6.216], [8.43, 7.906, 9.245], [1.3, 1.15, 14.88], [0.139, -0.07, 12.886], [5.577, 5.744, 12.505], [9.593, 6.767, 12.805], [6.019, 4.172, 6.605], [0.948, 5.666, 8.555], [6.182, 0.055, 12.106], [5.821, -0.027, 10.502], [9.992, 1.498, 7.704], [0.485, 8.979, 16.031], [1.41, 1.772, 5.806], [3.878, 4.268, 10.082], [2.364, 9.515, 6.331], [7.235, 5.285, 6.46], [5.386, 9.26, 12.818], [2.487, 3.562, 10.541], [0.522, 7.869, 9.792], [9.437, 4.022, 11.385], [6.42, 4.918, 11.357], [4.112, 3.984, 8.522], [5.928, 7.349, 8.47], [10.37, 1.303, 6.122], [7.024, 6.063, 10.423], [9.776, 2.67, 12.137], [1.483, 3.366, 7.814], [5.452, 7.613, 16.307], [3.507, 9.346, 10.955], [7.779, 4.12, 11.812], [3.709, 5.833, 10.593], [8.346, 4.826, 5.343], [10.644, 5.82, 18.179], [3.612, 5.163, 21.742], [10.611, -0.088, 21.739], [1.73, 0.977, 19.958], [7.11, 7.69, 21.552], [8.842, 6.459, 19.943], [9.337, 3.943, 16.174], [3.489, 7.751, 19.425], [7.279, 6.71, 17.838], [1.506, 3.588, 19.129], [1.482, 3.532, 16.403], [10.612, 3.689, 23.128], [9.461, 6.835, 16.202], [8.86, 2.395, 23.499], [8.806, 1.126, 19.889], [1.861, 1.026, 22.022], [6.7, 4.249, 18.457], [5.36, 7.648, 23.507], [3.612, 3.688, 23.124], [4.128, 9.64, 18.846], [5.363, 1.025, 22.022], [3.586, 6.417, 17.875], [3.922, 3.765, 17.614], [8.958, 1.923, 14.538], [3.61, 2.437, 21.538], [7.213, 2.507, 19.323], [5.409, 1.499, 19.85], [1.865, 4.836, 23.558], [3.611, -0.09, 21.736], [8.861, 6.281, 22.039], [1.86, 2.395, 23.492], [9.095, 3.571, 18.998], [1.977, 4.944, 17.813], [8.862, 10.092, 23.556], [10.612, 5.165, 21.746], [7.291, 7.794, 19.471], [10.61, 8.945, 23.134], [8.451, -0.121, 17.804], [4.298, 5.495, 15.573], [5.361, 2.394, 23.494], [10.604, 2.44, 21.54], [10.428, 2.239, 15.86], [5.362, 4.834, 23.557], [10.626, 7.451, 19.388], [10.602, 7.692, 21.553], [8.859, 7.649, 23.514], [1.941, 6.501, 19.948], [7.11, 2.438, 21.539], [7.532, 9.46, 16.272], [8.861, 1.028, 22.024], [8.7, 5.131, 17.66], [5.364, 6.277, 22.035], [7.113, 3.687, 23.127], [10.215, 1.16, 17.552], [1.687, 6.576, 16.011], [7.06, 5.225, 15.995], [5.449, 9.562, 16.953], [3.611, 8.944, 23.131], [7.113, 5.164, 21.744], [1.862, 10.09, 23.552], [10.586, 2.257, 19.407], [5.36, 10.09, 23.553], [1.859, 7.649, 23.506], [8.863, 4.836, 23.56], [5.506, 5.421, 17.331], [3.569, 1.016, 19.25], [7.112, 8.943, 23.133], [3.635, 2.568, 14.765], [1.862, 6.278, 22.036], [7.112, -0.09, 21.739], [3.609, 7.688, 21.55], [6.696, 9.516, 18.657], [3.424, 8.968, 16.276], [4.311, 4.229, 14.263], [2.028, 1.672, 12.35], [9.212, 1.049, 12.876], [5.288, 0.627, 15.87], [7.333, 1.49, 17.69], [1.658, 8.66, 18.596], [5.368, 6.915, 19.785], [2.731, 0.948, 17.401], [5.253, 1.673, 14.426], [1.889, 9.674, 16.989], [5.367, 1.303, 12.693], [9.181, 8.818, 18.951], [0.178, 7.284, 13.912], [7.998, 4.068, 14.35], [9.327, 7.96, 11.726], [3.077, 2.531, 16.46], [7.495, 7.4, 15.432], [3.501, 7.145, 15.972], [5.99, 3.4, 14.276]]}, "run_times": ["melt and quench of 2 cells with the learned potential PET-MAD, 64 runs (164 atoms): 2,656 to 9,174 s each on 4 vCPUs (AMD EPYC, Intel Xeon).", "r²SCAN relaxation, 128 runs (164 atoms): 116 to 869 s each on 16 vCPUs (AMD EPYC, Intel Xeon).", "HSE06 single point, 4 runs (164 atoms): 796 to 1,583 s each on 16 vCPUs (Intel Xeon)."]}